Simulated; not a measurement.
{"formula": "YCrFe11", "space_group": "Imm2", "property": "magnetic ground state among collinear orders", "method": {"name": "r²SCAN", "program": "dft", "known_error": "On metals of V to Ni other than oxides and halides in our tests, it told rightly whether a magnet has a net moment or is an antiferromagnet in 82 of 96, made strong magnets' net moments 14% too large on average, and gave moments to 13 of 22 that have no magnetic order. Its competing phases and elements may have used any of our builds. Put on one zero, their energies agreed within 0.13 meV per atom in nine of ten, but about one magnetic run in fifty ended in another state."}, "notes": ["The moments are spins alone, and a site's is that within a sphere whose radius is about 0.4 of its atom's shortest bond.", "A label such as Fe1 counts that element's sites, in the structure's order.", "Moments that are too large can reverse the polarisation's sign, as they do in iron.", "r²SCAN puts the magnetic metals Cr, Fe and Co too low in energy beside many of their compounds, so one that has been made can seem unstable, most of all where that element is among its competing phases.", "In our tests r²SCAN made most magnetic metals' net moments too large, a few by over half. A weak moment can be several times too large, and even a large one may not be real."], "caution": "Some of these results are doubtful; see the notes after them.", "values": {"magnetic_order": "ferrimagnetic", "kind_of_order_is_decided_in_this_method": true, "net_moment_μB_per_formula_unit": 24.5, "magnetisation_T": 1.65, "site_moments_μB": {"Y": -0.36, "Cr": -2.97, "Fe1": 2.85, "Fe2": 2.77, "Fe3": 2.72, "Fe4": 2.85, "Fe5": 2.9, "Fe6": 2.61}, "spin_polarisation_at_fermi_level_percent": -29, "list_of_orders": [{"order": "the ground state's order (spins opposed in all of the Cr–Fe1 pairs at 2.36 Å, none of the Fe6–Fe6 pairs at 2.39 Å, none of the Fe5–Fe5 pairs at 2.40 Å, none of the Fe2–Fe6 pairs at 2.42 Å, none of the Fe3–Fe6 pairs at 2.44 Å, none of the Fe4–Fe6 pairs at 2.45 Å and none at 2.51 Å)", "energy_meV_per_magnetic_atom": 0}, {"order": "spins opposed in all of the Cr–Fe1 pairs at 2.36 Å, none of the Fe6–Fe6 pairs at 2.39 Å, none of the Fe5–Fe5 pairs at 2.40 Å, none of the Fe2–Fe6 pairs at 2.42 Å, none of the Fe3–Fe6 pairs at 2.44 Å, half of the Fe4–Fe6 pairs at 2.45 Å and half at 2.51 Å", "energy_meV_per_magnetic_atom": 91}, {"order": "spins opposed in all of the Cr–Fe1 pairs at 2.36 Å, none of the Fe6–Fe6 pairs at 2.39 Å, all of the Fe5–Fe5 pairs at 2.40 Å, none of the Fe2–Fe6 pairs at 2.42 Å, none of the Fe3–Fe6 pairs at 2.44 Å, none of the Fe4–Fe6 pairs at 2.45 Å and none at 2.51 Å", "energy_meV_per_magnetic_atom": 93}]}, "structure": {"cell": {"a": 4.812, "b": 8.414, "c": 8.562}, "sites": [["Y", "2a", 0, 0, 0], ["Cr", "2a", 0, 0, 0.3697], ["Fe", "2a", 0, 0, 0.6454], ["Fe", "2b", 0, 0.5, 0.2766], ["Fe", "2b", 0, 0.5, 0.7355], ["Fe", "4d", 0, 0.29, 0.5101], ["Fe", "4d", 0, 0.3573, 0.01], ["Fe", "8e", 0.2519, 0.2513, 0.2566]], "relaxed_in": "r²SCAN", "starting_structure": "a calculated one from the Materials Project"}, "ground_state": {"method": "r²SCAN", "program": "dft", "energy_above_hull_meV_per_atom": 26}, "notes_on_the_results": {"notes": ["By their coarse meshes of k-points, the list's energies can be several meV off.", "The polarisation is averaged over about 0.1 eV, and is negative since it favours the minority spin.", "Spins are opposed in all of the Cr–Fe1 pairs at 2.36 Å and in none of the Fe6–Fe6 pairs at 2.39 Å.", "This is the lowest state found from 60 collinear starts. The list's distances and energies, per Cr or Fe atom, are from rougher runs with fewer k-points, on the structure relaxed from parallel spins. Some spins of a parallel start turned over by themselves, so there is no relaxed parallel state to compare with. The list leaves out further states, from +101 up."]}}